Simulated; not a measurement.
{"formula": "Ba3YIr2O9", "space_group": "P6_3/mmc", "property": "Mössbauer parameters", "of": {"nucleus": "193Ir"}, "method": {"name": "r²SCAN", "program": "dft", "known_error": "These runs use the DFT code's usual PAW data, as the ground state did."}, "notes": ["The hyperfine field rests on the calculated magnetic order, leaves out its orbital and dipolar parts, which can be as large, and isn't given as a value. It has hardly been tested at this nucleus, and may be several times off.", "Spin–orbit coupling is left out, which can move the gradients at and beside Ir. In our tests it moved some heavy elements' by next to nothing, and Bi's in Bi₂Se₃ by over half.", "The gradients are those of the magnetic state, whose order, uneven filling of the orbitals or slight distortion can give a site a gradient or an asymmetry that the structure's symmetry forbids.", "The remaining notes are on the crystal's structure and ground state.", "Without a U, r²SCAN can turn an insulating oxide or halide with moments into a metal.", "r²SCAN can give a metal moments that are too large, or that the real one lacks, and can choose the wrong order."], "caution": "The crystal's structure or ground state is in some doubt; see the notes after the results.", "values": {"sites": {"Ir": {"isomer_shift_mm_per_s": -0.36, "quadrupole_splitting_mm_per_s": 4.92, "Vzz_1e21_V_per_m2": 31.9, "asymmetry": 0, "Vzz_axis": "along c", "contact_hyperfine_field_T": null}}}, "structure": {"cell": {"a": 5.885, "c": 14.542}, "sites": [["Ba", "2b", 0, 0, 0.25], ["Ba", "4f", "1/3", "2/3", 0.0926], ["Y", "2a", 0, 0, 0], ["Ir", "4f", "1/3", "2/3", 0.6648], ["O", "6h", 0.5086, 0.0172, 0.25], ["O", "12k", 0.1766, 0.3532, 0.5873]], "relaxed_in": "r²SCAN", "starting_structure": "a calculated one from the Materials Project"}, "ground_state": {"method": "r²SCAN", "program": "dft", "energy_above_hull_meV_per_atom": 0, "magnetic_order": "ferromagnetic", "kind_of_order_is_decided_in_this_method": false}, "notes_on_the_results": {"notes": ["The parameters are for atoms at rest. Velocities are for the γ ray of 73 keV. The splitting has the sign of eQVzz, for the ground level's tabulated quadrupole moment Q of +751 mb (Stone, IAEA, INDC(NDS)-0833, 2021).", "At Ir the calculation gives a contact hyperfine field of −11.4 T, counted as positive along the crystal's net spin moment.", "By Löwdin's projections in the DFT code, Ir's d orbitals hold 6.93 electrons, and dxy + dx²−y² − (dxz + dyz)/2 − dz² is +0.41, with z along the axis of Vzz. These counts move charge from anions to cations, so they compare only between sites with like neighbours, and to about 0.03 electron. A positive imbalance makes Vzz more positive, but uneven p orbitals, which aren't counted, often outweigh it.", "The isomer shift is against Ir metal, from the density at the nucleus by a straight line that is fitted to the measured shifts of 7 sites. So few sites make the known error itself unsure, and five of them are complex ions, which we calculated in salts of our own choice.", "The remaining notes are on the crystal's structure and ground state.", "The magnetic order is undecided, since the lowest states are too close to rank with confidence.", "Spin–orbit coupling takes the ground state's density of states at the Fermi level from 0.29 to 0.36 per eV per atom."]}, "run_times": {"this_property": ["r²SCAN single point with electric field gradients (30 atoms, 324 k-points, spin-polarised): 7.6 min on 4 vCPUs (Intel Xeon).", "r²SCAN single point with electric field gradients on a coarser k-mesh as a check (30 atoms, 147 k-points, spin-polarised): 3.6 min on 4 vCPUs (Intel Xeon).", "r²SCAN single point (30 atoms, 324 k-points, spin-polarised): 63 s on 16 vCPUs (AMD EPYC).", "Together these used 62 vCPU-minutes."]}}